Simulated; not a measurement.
{"formula": "TiTaSbO6", "space_group": "P-1", "property": "Bader charges", "method": {"name": "r²SCAN, with Bader's analysis of the density", "program": "our DFT code", "known_error": "In our tests on over 100 crystals, our DFT code's and VASP's mean charges of an element differed by 0.01 e in the median, and by about 0.3 e at most, in perchlorates, where our DFT code's match a calculation with all the electrons."}, "notes": ["Sites are numbered by element in the order of the structure's list, and are given only where an element's atoms differ by 0.05 e or more.", "A Bader charge is not an oxidation state: in a salt it's usually smaller, and in an alloy it also counts how the atoms share the space.", "Our own script averages the atoms' charges, and gives any maximum of the density on a bond between two like atoms of a non-metal or metalloid to those atoms.", "The values leave out spin–orbit coupling.", "The remaining notes are on the crystal's structure and ground state.", "The gap in r²SCAN is typically 20 to 30% too narrow, by our tests."], "values": {"mean_charges_e": {"Ti": 2.37, "Ta": 3.03, "Sb": 2.04, "O": -1.24}, "charges_of_unlike_sites_e": {"O1": -1.15, "O2": -1.18, "O3": -1.25, "O4": -1.27, "O5": -1.28, "O6": -1.3}, "mean_basin_volumes_Å3": {"Ti": 7.0, "Ta": 9.1, "Sb": 18.0, "O": 12.7}}, "structure": {"cell": {"a": 4.837, "b": 5.507, "c": 8.65, "alpha": 91.55, "beta": 106.26, "gamma": 90.38}, "sites": [["Ti", "2i", 0.0643, 0.3274, 0.1528], ["Ta", "2i", 0.4138, 0.1752, 0.8482], ["Sb", "2i", 0.2981, 0.7424, 0.4991], ["O", "2i", 0.0945, 0.9244, 0.7772], ["O", "2i", 0.1741, 0.4311, 0.7743], ["O", "2i", 0.2214, 0.6527, 0.0606], ["O", "2i", 0.3424, 0.1514, 0.063], ["O", "2i", 0.3502, 0.4161, 0.3625], ["O", "2i", 0.4863, 0.0865, 0.6365]], "relaxed_in": "r²SCAN", "starting_structure": "a calculated one from the Materials Project"}, "ground_state": {"method": "r²SCAN", "program": "our DFT code", "energy_above_hull_meV_per_atom": 8, "magnetic_order": "none"}, "run_times": {"this_property": ["Our DFT code, r²SCAN single point with Bader charges (18 atoms, 192 k-points): 23 s on 16 vCPUs (AMD EPYC)."]}}